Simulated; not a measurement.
{"formula": "CaSe", "space_group": "Fm-3m", "property": "the elastic constants, and the bulk, shear and Young's moduli", "method": {"name": "small strains, starting from the crystal as relaxed in vdW-DF-cx", "program": "VASP 6.6.1", "run_in": "vdW-DF-cx", "as_run": ["VASP strained the relaxed crystal, in vdW-DF-cx."], "in_general": "The cell is strained slightly along each independent direction, its atoms are relaxed, and the elastic constants are read from the stresses, in the ground state's own method and magnetic order. The moduli are Hill's means for a dense polycrystal at 0 K. They say how a perfect crystal gives at first, and nothing of when it yields or breaks. Our DFT code, VASP or ABINIT gives the forces and stresses, and our own scripts fit the constants to them. Outside our DFT code they also relax the atoms, and they correct VASP's stress for its cutoff."}, "notes": ["VASP strained the relaxed crystal, in vdW-DF-cx."], "structure": {"cell": {"a": 5.885}, "sites": [["Ca", "4a", 0, 0, 0], ["Se", "4b", 0.5, 0.5, 0.5]], "relaxed_in": "vdW-DF-cx", "starting_structure": "a measured one from the Crystallography Open Database"}, "values": {"bulk_modulus_in_GPa": 52, "shear_modulus_in_GPa": 35, "Young's_modulus_in_GPa": 86}, "notes_on_the_results": {"notes": ["Elastic constants in GPa (atoms relaxed under strains of about 1%): C₁₁ = 120, C₁₂ = 17.0, C₄₄ = 27.3.", "A polycrystal, by Hill's mean: bulk modulus 51.5 GPa, shear modulus 35.4 GPa, Young's modulus 86.4 GPa, Poisson's ratio 0.22."]}, "run_times": {"this_calculation": ["The learned potential PET-OMat, finite-difference Hessian to precondition DFT's relaxation, 2 runs (2 atoms): 1 s each on 4 vCPUs (AMD EPYC).", "VASP, vdW-DF-cx relaxation in a fixed cell for the elastic constants, 2 runs (2 atoms, 7×7×7 k-mesh, 1 step): 21 to 25 s each on 16 vCPUs (AMD EPYC).", "Together these used 12 vCPU-minutes."]}}